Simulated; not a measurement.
{"material": "amorphous Lu₁O₁.₂₉N₀.₁₄ on monolayer MoS₂", "family": "amorphous insulators on monolayer channels", "design": {"channel": "MoS2", "host": "Lu", "guest": null, "share": 0.3, "nitrogen": 0.1}, "what": "one periodic stack of amorphous Lu₁O₁.₂₉N₀.₁₄ and monolayer MoS₂, with two interfaces", "formula": "Lu45Mo12H8N7O61S24", "method": "A stack is periodic, with one perfect trigonal prismatic sheet of 12 formula units between the two faces of a film of the insulator. The film was melted and quenched alone by the learned potential PET-MAD, with every mass set to 25 u, and four hydrogens on each face, which extra anions balance (two H₂O in an oxide). Restraints kept it within 21 Å, the anions apart, and each hydrogen on an anion near its face. That potential, with D3's dispersion, laid the sheet on the film and set the stack's height. Then r²SCAN+rVV10 relaxed its atoms for up to about eight steps at Γ, and r²SCAN at one other k-point lined up the sheet and the film's middle by the potentials at their atoms. The insulator's edges are medians over 6 cells of the glass alone, which PET-MAD quenched and r²SCAN relaxed. They are from PBE0 with 1/ε∞ of exact exchange, in one snapshot of PET-MAD's zero-point and 300 K vibrations. The sheet is cut from the 2H crystal, as r²SCAN+rVV10 relaxes that. Its edges are the free sheet's in HSE06, each moved as spin–orbit coupling moves r²SCAN's. The code is our DFT code, but for the crystal, the spin–orbit shifts and the glass's ε∞, which are VASP's.", "check_against_measurements": {"summary": "This method failed its check, against 20 barriers for holes by photoemission on MoS₂ and WS₂ of one or more layers. A change of insulator was 1.31 eV off (root mean square), where 0.5 was allowed and predicting no change gives 1.28. The values were 1.0 eV off, and the worst, one each of TiO₂ and ZnO, 2.5 eV. Three changes of channel on silica were 0.95 eV off, against 0.57. Six conduction edges by internal photoemission were from 0.4 eV too low to 1.4 eV too high. These figures are from before hydrogen was tethered to the anions in the melt. The channel's gap, which the barrier for electrons subtracts, is unchecked, as are the density, the permittivity and the bonds.", "properties": {}}, "caveats": ["The barriers rest on the dipoles of the film's faces, which the potential and the assumed amount of hydrogen set, and the standard errors leave that out. The potential feels no long-range field, and nothing keeps a film unpolarised. So a stack's barriers are for the film's middle, between faces whose own can differ by 2 eV. An insulator that is grown on a sheet may meet it quite differently, and its screening of the sheet's gap isn't included.", "A stack has a gap if r²SCAN gives it over 0.3 eV at its one k-point. The others are averaged in, and the mean is unsound if they are the majority.", "By our own rule, a cell is partly crystallised if its cations' strongest Bragg peak is over half a perfect crystal's. Glassy ones have 0.15 to 0.4 of it, and some lie between.", "The hybrid's gaps of these glasses can miss those of real films by about 2 eV either way. Silica's is 9.9 eV against a measured 8.9 (Afanas'ev and Stesmans, 2000).", "The quick quench leaves defects in some films, such as molecules of water, or silicon with under four anions."], "this_stack": {"electron_barrier_ev": null, "hole_barrier_ev": null, "r2scan_gap_at_one_k_point_ev": 0.264}, "mean_of_all_stacks": {"electron_barrier_ev": null, "hole_barrier_ev": null, "percent_with_a_gap": 25.0}, "partly_crystallised": false, "strongest_bragg_peak_of_the_cations": 0.317, "closest_pair_across_without_hydrogen": {"atoms": "S–O", "angstrom": 2.89}, "hydrogens_on_no_anion": 0, "oxygens_with_two_or_more_hydrogens": 0, "quench_ps": 14.7, "structure_from_learned_potential": {"lattice_angstrom": [[11.0, 0.0, 0.0], [-5.5, 9.526, 0.0], [0.0, 0.0, 24.493]], "sites_fractional": [["Mo", 0.1454, 0.6331, 0.0619], ["S", 0.8135, 0.3006, 0.9986], ["S", 0.8133, 0.3018, 0.1258], ["Mo", 0.3121, 0.9672, 0.0608], ["S", 0.9787, 0.6309, 0.9974], ["S", 0.9787, 0.6345, 0.125], ["Mo", 0.1433, 0.132, 0.06], ["S", 0.8105, 0.8013, 0.9975], ["S", 0.8123, 0.7998, 0.1243], ["Mo", 0.3115, 0.4656, 0.0614], ["S", 0.9769, 0.1336, 0.9978], ["S", 0.9796, 0.1327, 0.1257], ["Mo", 0.4794, 0.8037, 0.0618], ["S", 0.1437, 0.4633, 0.9996], ["S", 0.1472, 0.467, 0.1254], ["Mo", 0.4801, 0.3008, 0.0608], ["S", 0.1452, 0.9661, 0.9965], ["S", 0.1411, 0.9633, 0.1224], ["Mo", 0.6468, 0.634, 0.0607], ["S", 0.3132, 0.3005, 0.997], ["S", 0.3098, 0.2967, 0.1228], ["Mo", 0.812, 0.9676, 0.0617], ["S", 0.4775, 0.6357, 0.9986], ["S", 0.4804, 0.6357, 0.1236], ["Mo", 0.6479, 0.1347, 0.0619], ["S", 0.3128, 0.8016, 0.9984], ["S", 0.3112, 0.8019, 0.1253], ["Mo", 0.8129, 0.4667, 0.0618], ["S", 0.4811, 0.1342, 0.9977], ["S", 0.4804, 0.1347, 0.124], ["Mo", 0.9768, 0.7979, 0.0598], ["S", 0.6476, 0.4673, 0.9977], ["S", 0.6454, 0.4681, 0.1249], ["Mo", 0.9779, 0.2987, 0.0626], ["S", 0.6464, 0.9687, 0.9982], ["S", 0.6466, 0.9685, 0.1255], ["O", 0.1217, 0.2583, 0.5563], ["Lu", 0.1024, 0.3607, 0.3811], ["O", 0.9108, 0.8421, 0.6512], ["Lu", 0.1833, 0.9091, 0.277], ["O", 0.5149, 0.8913, 0.4666], ["O", 0.5631, 0.5707, 0.8768], ["O", 0.1197, 0.236, 0.6843], ["O", 0.6264, 0.5571, 0.3409], ["O", 0.9547, 0.4058, 0.5729], ["N", 0.2716, 0.773, 0.667], ["O", 0.154, 0.6847, 0.4344], ["Lu", 0.6043, 0.4365, 0.4968], ["Lu", 0.8877, 0.6957, 0.7195], ["O", 0.89, 0.3376, 0.6851], ["O", 0.7454, 0.7374, 0.7709], ["O", 0.1075, 0.541, 0.2512], ["Lu", 0.0972, 0.0371, 0.4034], ["O", 0.199, 0.6241, 0.8958], ["Lu", 0.9588, 0.1677, 0.4926], ["O", 0.5656, 0.855, 0.5744], ["N", 0.3966, 0.449, 0.2382], ["Lu", 0.4311, 0.1185, 0.3745], ["O", 0.0502, 0.7067, 0.302], ["O", 0.4138, 0.2729, 0.3217], ["O", 0.1193, 0.4782, 0.7678], ["Lu", 0.5533, 0.7291, 0.5047], ["Lu", 0.4388, 0.3449, 0.8568], ["O", 0.9709, 0.672, 0.7966], ["O", 0.4908, 0.5345, 0.4615], ["O", 0.0855, 0.393, 0.4672], ["Lu", 0.694, 0.9998, 0.4145], ["N", 0.7671, 0.1759, 0.472], ["Lu", 0.1162, 0.9392, 0.8162], ["O", 0.2734, 0.0115, 0.4375], ["O", 0.2856, 0.653, 0.5274], ["Lu", 0.632, 0.0612, 0.5402], ["O", 0.5661, 0.7071, 0.6659], ["Lu", 0.9126, 0.0718, 0.3073], ["O", 0.2698, 0.8735, 0.8064], ["N", 0.6505, 0.4013, 0.8176], ["Lu", 0.8162, 0.4275, 0.624], ["O", 0.4542, 0.355, 0.6567], ["O", 0.6433, 0.4019, 0.5774], ["Lu", 0.2712, 0.3211, 0.6213], ["O", 0.3774, 0.9667, 0.3123], ["Lu", 0.969, 0.2476, 0.6214], ["O", 0.0642, 0.0961, 0.7886], ["O", 0.9494, 0.8247, 0.8774], ["O", 0.2657, 0.3855, 0.8631], ["O", 0.9794, 0.6266, 0.6549], ["N", 0.8405, 0.5355, 0.4663], ["Lu", 0.1595, 0.6556, 0.8154], ["O", 0.7151, 0.5099, 0.6868], ["Lu", 0.2822, 0.4173, 0.5031], ["Lu", 0.603, 0.5547, 0.6219], ["Lu", 0.2321, 0.0708, 0.5242], ["Lu", 0.9011, 0.3618, 0.2718], ["O", 0.0823, 0.2902, 0.2944], ["Lu", 0.5484, 0.3503, 0.7344], ["Lu", 0.5869, 0.9883, 0.2908], ["O", 0.9459, 0.1247, 0.3954], ["O", 0.2348, 0.0756, 0.6141], ["Lu", 0.7645, 0.6358, 0.8416], ["O", 0.3913, 0.6788, 0.8062], ["Lu", 0.6999, 0.1343, 0.6987], ["Lu", 0.3742, 0.6858, 0.6126], ["Lu", 0.9031, 0.773, 0.4938], ["O", 0.5521, 0.3104, 0.4252], ["N", 0.0927, 0.0277, 0.3125], ["O", 0.6267, 0.1242, 0.3672], ["O", 0.5016, 0.1494, 0.7031], ["O", 0.9487, 0.8065, 0.404], ["O", 0.7894, 0.1391, 0.2618], ["Lu", 0.4712, 0.1913, 0.611], ["O", 0.5644, 0.9436, 0.7397], ["O", 0.8303, 0.0484, 0.6765], ["O", 0.3814, 0.2863, 0.5335], ["O", 0.4553, 0.7856, 0.2467], ["Lu", 0.7554, 0.8845, 0.6152], ["Lu", 0.9932, 0.6398, 0.3821], ["O", 0.2806, 0.0915, 0.2217], ["Lu", 0.1039, 0.5436, 0.6892], ["Lu", 0.125, 0.8422, 0.6305], ["O", 0.206, 0.4772, 0.6378], ["O", 0.933, 0.4128, 0.3608], ["O", 0.1161, 0.9088, 0.7229], ["Lu", 0.7567, 0.3215, 0.4184], ["O", 0.0257, 0.0056, 0.4896], ["O", 0.8393, 0.0708, 0.5657], ["O", 0.4183, 0.0371, 0.5425], ["Lu", 0.309, 0.5722, 0.2733], ["Lu", 0.0102, 0.0296, 0.7073], ["O", 0.3078, 0.1117, 0.8586], ["O", 0.6672, 0.1787, 0.6164], ["O", 0.3878, 0.3596, 0.7737], ["Lu", 0.3631, 0.9319, 0.73], ["Lu", 0.7478, 0.7578, 0.372], ["O", 0.1028, 0.8099, 0.5383], ["Lu", 0.3065, 0.8447, 0.4844], ["Lu", 0.0462, 0.5445, 0.5054], ["Lu", 0.5619, 0.7548, 0.7512], ["N", 0.7029, 0.9053, 0.3347], ["Lu", 0.2381, 0.23, 0.2689], ["Lu", 0.4337, 0.4231, 0.3857], ["O", 0.7239, 0.7071, 0.5523], ["O", 0.2313, 0.274, 0.4249], ["O", 0.3108, 0.5111, 0.3544], ["Lu", 0.5834, 0.4357, 0.2716], ["Lu", 0.1816, 0.3223, 0.7815], ["O", 0.7365, 0.3919, 0.2574], ["O", 0.4291, 0.5333, 0.5723], ["O", 0.7281, 0.8254, 0.4501], ["Lu", 0.3834, 0.5942, 0.8818], ["H", 0.3523, 0.1135, 0.1947], ["H", 0.0879, 0.6156, 0.2676], ["H", 0.399, 0.4635, 0.1972], ["H", 0.4917, 0.781, 0.2114], ["H", 0.3556, 0.0589, 0.8631], ["H", 0.136, 0.5959, 0.9263], ["H", 0.9419, 0.875, 0.9081], ["H", 0.7147, 0.3616, 0.8262]]}, "structure_after_r2scan": {"lattice_angstrom": [[11.0, 0.0, 0.0], [-5.5, 9.526, 0.0], [0.0, 0.0, 24.493]], "sites_fractional": [["Mo", 0.0987, 0.6033, 0.0609], ["S", 0.7664, 0.27, 0.9963], ["S", 0.7657, 0.27, 0.1247], ["Mo", 0.2646, 0.9366, 0.061], ["S", 0.9323, 0.6019, 0.9962], ["S", 0.9315, 0.6026, 0.1244], ["Mo", 0.0979, 0.1018, 0.0601], ["S", 0.7648, 0.7689, 0.9959], ["S", 0.7644, 0.7679, 0.1239], ["Mo", 0.2642, 0.4351, 0.0596], ["S", 0.9311, 0.1017, 0.9965], ["S", 0.9313, 0.101, 0.1245], ["Mo", 0.4312, 0.7725, 0.0602], ["S", 0.0955, 0.4338, 0.9979], ["S", 0.0987, 0.4349, 0.1243], ["Mo", 0.4319, 0.2702, 0.0602], ["S", 0.0991, 0.936, 0.9965], ["S", 0.0951, 0.9336, 0.1238], ["Mo", 0.5987, 0.6027, 0.0595], ["S", 0.2649, 0.2685, 0.996], ["S", 0.2634, 0.2691, 0.1233], ["Mo", 0.7647, 0.935, 0.0602], ["S", 0.4311, 0.6048, 0.9967], ["S", 0.4316, 0.6054, 0.1223], ["Mo", 0.6009, 0.104, 0.0599], ["S", 0.264, 0.7722, 0.9974], ["S", 0.2648, 0.7704, 0.1251], ["Mo", 0.7655, 0.4356, 0.0604], ["S", 0.4322, 0.1029, 0.9967], ["S", 0.4356, 0.1042, 0.1229], ["Mo", 0.9311, 0.7684, 0.0596], ["S", 0.5987, 0.4352, 0.9962], ["S", 0.5991, 0.437, 0.1241], ["Mo", 0.9306, 0.2678, 0.0608], ["S", 0.599, 0.9368, 0.996], ["S", 0.5994, 0.9372, 0.124], ["O", 0.1394, 0.268, 0.5565], ["Lu", 0.1136, 0.3714, 0.3823], ["O", 0.9274, 0.8492, 0.6517], ["Lu", 0.1854, 0.9159, 0.2784], ["O", 0.5295, 0.9041, 0.4676], ["O", 0.5779, 0.5735, 0.8811], ["O", 0.1446, 0.2602, 0.6868], ["O", 0.6402, 0.5689, 0.3408], ["O", 0.9714, 0.418, 0.5737], ["N", 0.2918, 0.7834, 0.6687], ["O", 0.1707, 0.6953, 0.4334], ["Lu", 0.6167, 0.4486, 0.4986], ["Lu", 0.9067, 0.7084, 0.7203], ["O", 0.9066, 0.3467, 0.6861], ["O", 0.7545, 0.7366, 0.7722], ["O", 0.1148, 0.5525, 0.2437], ["Lu", 0.1103, 0.0483, 0.405], ["O", 0.2073, 0.6143, 0.8974], ["Lu", 0.9732, 0.1792, 0.493], ["O", 0.5843, 0.8673, 0.5751], ["N", 0.4067, 0.4525, 0.236], ["Lu", 0.4442, 0.1293, 0.3754], ["O", 0.0565, 0.7108, 0.3015], ["O", 0.4275, 0.2823, 0.3217], ["O", 0.1376, 0.4904, 0.7691], ["Lu", 0.569, 0.7415, 0.5044], ["Lu", 0.452, 0.3456, 0.8567], ["O", 0.9892, 0.6876, 0.8006], ["O", 0.5023, 0.5447, 0.4621], ["O", 0.0979, 0.4059, 0.4679], ["Lu", 0.7068, 0.0106, 0.4145], ["N", 0.7795, 0.1854, 0.4724], ["Lu", 0.1273, 0.9446, 0.816], ["O", 0.2868, 0.0236, 0.4383], ["O", 0.3052, 0.6629, 0.5265], ["Lu", 0.6448, 0.0708, 0.541], ["O", 0.585, 0.7223, 0.6655], ["Lu", 0.9234, 0.0858, 0.3075], ["O", 0.2882, 0.8836, 0.81], ["N", 0.6651, 0.407, 0.8204], ["Lu", 0.8313, 0.4364, 0.6255], ["O", 0.4723, 0.3681, 0.6585], ["O", 0.6585, 0.4119, 0.5787], ["Lu", 0.2927, 0.3398, 0.6216], ["O", 0.3863, 0.9826, 0.3088], ["Lu", 0.9887, 0.2611, 0.6211], ["O", 0.0819, 0.1019, 0.7847], ["O", 0.9539, 0.8423, 0.8775], ["O", 0.2793, 0.3893, 0.8632], ["O", 0.9972, 0.6366, 0.656], ["N", 0.8574, 0.5475, 0.4662], ["Lu", 0.1749, 0.6647, 0.8171], ["O", 0.7345, 0.5214, 0.6881], ["Lu", 0.2951, 0.434, 0.5042], ["Lu", 0.6231, 0.5686, 0.6231], ["Lu", 0.2444, 0.0859, 0.5265], ["Lu", 0.9106, 0.3769, 0.2725], ["O", 0.0952, 0.307, 0.2925], ["Lu", 0.568, 0.3608, 0.7351], ["Lu", 0.5968, 0.9996, 0.291], ["O", 0.9594, 0.1384, 0.3951], ["O", 0.2403, 0.0841, 0.6179], ["Lu", 0.7781, 0.6413, 0.8424], ["O", 0.4097, 0.6887, 0.8053], ["Lu", 0.7196, 0.1421, 0.6981], ["Lu", 0.3937, 0.6994, 0.6131], ["Lu", 0.9168, 0.7815, 0.4938], ["O", 0.5652, 0.3228, 0.4256], ["N", 0.0994, 0.0377, 0.314], ["O", 0.6378, 0.1337, 0.3662], ["O", 0.5191, 0.1593, 0.7043], ["O", 0.965, 0.8178, 0.4046], ["O", 0.7983, 0.154, 0.2609], ["Lu", 0.4862, 0.2019, 0.6124], ["O", 0.5849, 0.9569, 0.7425], ["O", 0.8558, 0.0612, 0.6761], ["O", 0.3976, 0.2976, 0.5359], ["O", 0.4704, 0.7849, 0.2493], ["Lu", 0.7754, 0.898, 0.6148], ["Lu", 0.0056, 0.6494, 0.3839], ["O", 0.2619, 0.0907, 0.2178], ["Lu", 0.1224, 0.554, 0.6897], ["Lu", 0.1449, 0.8478, 0.6298], ["O", 0.2219, 0.4908, 0.6358], ["O", 0.943, 0.4231, 0.3603], ["O", 0.1368, 0.9143, 0.724], ["Lu", 0.7703, 0.333, 0.4202], ["O", 0.0381, 0.0152, 0.4903], ["O", 0.8549, 0.0849, 0.5661], ["O", 0.4265, 0.0444, 0.5453], ["Lu", 0.3091, 0.5696, 0.2712], ["Lu", 0.0481, 0.0467, 0.7007], ["O", 0.3155, 0.1146, 0.8633], ["O", 0.681, 0.1886, 0.6173], ["O", 0.4035, 0.3645, 0.7748], ["Lu", 0.381, 0.9424, 0.7321], ["Lu", 0.765, 0.7712, 0.3706], ["O", 0.1166, 0.8122, 0.5382], ["Lu", 0.32, 0.8559, 0.4847], ["Lu", 0.0601, 0.559, 0.5072], ["Lu", 0.5815, 0.7672, 0.7504], ["N", 0.7159, 0.9173, 0.3332], ["Lu", 0.2472, 0.2383, 0.2724], ["Lu", 0.447, 0.434, 0.3869], ["O", 0.7391, 0.717, 0.5516], ["O", 0.2439, 0.2865, 0.4253], ["O", 0.3217, 0.5151, 0.3514], ["Lu", 0.5936, 0.446, 0.2718], ["Lu", 0.1961, 0.3286, 0.7791], ["O", 0.7481, 0.4076, 0.2499], ["O", 0.4472, 0.5446, 0.5737], ["O", 0.7419, 0.8361, 0.4487], ["Lu", 0.4003, 0.5981, 0.8791], ["H", 0.3497, 0.1199, 0.1994], ["H", 0.0974, 0.626, 0.2619], ["H", 0.4072, 0.4622, 0.1946], ["H", 0.5447, 0.7699, 0.2358], ["H", 0.3627, 0.0602, 0.8645], ["H", 0.1358, 0.5316, 0.9156], ["H", 0.9375, 0.9041, 0.9001], ["H", 0.7295, 0.3657, 0.8255]]}, "definitions": "The barrier for holes is the channel's valence edge less the insulator's, and that for electrons is the insulator's conduction edge less the channel's. By our own rule, the glass's valence edge passes over one filled level for every 20 anions, which in oxides usually puts it 0.2 to 0.7 eV under the highest, and with nitrogen can put it further. Its conduction edge passes over up to as many empty levels that are spread over fewer than ten atoms.", "notes_on_the_results": {"why_null": "Most of this design's stacks have no gap, so charge can cross their interfaces and pin the line-up. The mean barriers are left null, as are those of each stack with no gap."}, "run_times": ["r²SCAN and HSE06 on the channel in our DFT code, 2 runs (3 to 12 atoms): 8 to 30 s each on 16 vCPUs (AMD EPYC, Intel Xeon).", "melt, quench and vibrations of the glass with PET-MAD, 6 runs (102 atoms): 1,807 to 3,813 s each on 4 vCPUs (AMD EPYC).", "r²SCAN relaxation of the glass in our DFT code, 6 runs (102 atoms): 217 to 695 s each on 16 vCPUs (AMD EPYC).", "levels of the glass in our DFT code, once with HSE06 and twice with dielectric-dependent PBE0, 6 runs (102 atoms): 584 to 1,230 s each on 16 vCPUs (AMD EPYC, Intel Xeon).", "melt and quench of the film with PET-MAD, 16 runs (121 atoms): 1,687 to 3,472 s each on 4 vCPUs (AMD EPYC).", "relaxation of the sheet on the film with PET-MAD and D3, 16 runs (157 atoms): 213 to 610 s each on 4 vCPUs (AMD EPYC, Intel Xeon).", "r²SCAN+rVV10 relaxation of the stack in our DFT code, 16 runs (157 atoms): 114 to 270 s each on 16 vCPUs (AMD EPYC, Intel Xeon)."]}